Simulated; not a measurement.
{"formula": "YAu3", "space_group": "Fm-3m", "property": "Bader charges", "method": {"name": "r²SCAN, with Bader's analysis of the density", "program": "our DFT code", "known_error": "In our tests on over 100 crystals, our DFT code's and VASP's mean charges of an element differed by 0.01 e in the median, and by about 0.3 e at most, in perchlorates, where our DFT code's match a calculation with all the electrons."}, "notes": ["Sites are numbered by element in the order of the structure's list, and are given only where an element's atoms differ by 0.05 e or more.", "A Bader charge is not an oxidation state: in a salt it's usually smaller, and in an alloy it also counts how the atoms share the space.", "Our own script averages the atoms' charges, and gives any maximum of the density on a bond between two like atoms of a non-metal or metalloid to those atoms.", "Electrons between the atoms, as in an electride, count as an atom's unless the density has a maximum there.", "The values leave out spin–orbit coupling."], "structure": {"cell": {"a": 6.847}, "sites": [["Y", "4a", 0, 0, 0], ["Au", "4b", 0.5, 0.5, 0.5], ["Au", "8c", 0.25, 0.25, 0.25]], "relaxed_in": "r²SCAN", "starting_structure": "a guess, made by putting other elements into another crystal's structure, and relaxing or resizing it with learned potentials"}, "values": {"mean_charges_e": {"Y": 1.86, "Au": -0.62}, "charges_of_unlike_sites_e": {"Au1": -0.42, "Au2": -0.72}, "mean_basin_volumes_Å3": {"Y": 13.9, "Au": 22.1}}, "ground_state": {"method": "r²SCAN", "program": "our DFT code", "energy_above_hull_meV_per_atom": 55, "magnetic_order": "none"}, "notes_on_the_results": {"notes": ["The remaining notes are on the crystal's structure and ground state.", "The crystal lies 55 meV per atom above another structure of this formula, one from the Materials Project in space group Pmmn."]}, "run_times": {"this_property": ["Our DFT code, r²SCAN single point with Bader charges (4 atoms, 14×14×14 k-mesh): 12 s on 4 vCPUs (Intel Xeon)."]}}